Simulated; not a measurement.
{"fragment": "CH3CHCH", "formula": "C3H5", "face": "Ir(100)", "about": "Part of a network of reactions for the thermal atomic layer deposition of Ir on itself. The slab was cut from the crystal at rev-vdW-DF2's lattice (a = 3.859 Å), and is 7.7 Å thick, with its lowest 60% of atoms held. In rev-vdW-DF2 its surface energy is 22% above that of the lowest face that was tried, (111). In rev-vdW-DF2's tests of this slab with Cl, CO and an adatom, a finer k-mesh than the energies' moved an energy of adsorption by up to 0.009 eV (0.5%), a wider cell (where the site was the same) by 0.02 eV (0.9%), and more held layers by 0.06 eV (3.3%), where the percentages are of those energies' mean size. This face is as it was cut. A real clean Ir(100) takes on a denser, nearly hexagonal top layer, which many adsorbates undo, and which wasn't calculated.", "method": "Plane-wave PAW DFT. rev-vdW-DF2 made the structures and vibrations, from starts that learned potentials proposed, and r²SCAN+rVV10, optB88-vdW and RPBE are single points on those structures. optB88-vdW is close kin to rev-vdW-DF2, so their agreement shows little, and RPBE has no dispersion, so it binds large fragments too weakly. A star marks what is adsorbed. Each fragment is alone in its cell on a clean face, where a film that grows is crowded and rough. Energies are electronic, with no zero-point energy unless they say so. The slab is Ir80, with its lowest 48 atoms held, in a cell of 1.19 nm² by 25 Å, with a dipole correction. Its k-mesh is 2×2 shifted for structures and 3×3 shifted for energies, which are extrapolated from a Gaussian smearing of 0.2 eV. Each energy had a search for lower electronic states. rev-vdW-DF2's also tested for a magnet, and the other methods have spin only where it found one. Free molecules and solids were relaxed in rev-vdW-DF2 too, in cells and meshes of their own, and each method has one cutoff for them and the slab. Atoms count as bonded within 1.22 times the sum of their covalent radii plus 0.1 Å, and hollows of different stacking aren't told apart. Wavenumbers are with the slab held still, so by the reduced mass the stretch of a bond to one of its atoms is too low, by up to about half where that atom is much the lighter.", "search": "The learned potential PET-MAD relaxed 112 starts, which were made by docking it at random sites. It then tried 64 changes to the lowest. Another learned potential relaxed 144 more starts. DFT relaxed 4 of the proposed structures.", "known_errors": ["Against 9 binding energies of H, O and small molecules on Ru, Rh and Ir, derived from measurements, the mean absolute error was 0.33 eV (29% of the mean size) in rev-vdW-DF2, 0.49 (43%) in r²SCAN+rVV10, 0.33 (29%) in optB88-vdW and 0.29 (25%) in RPBE. In rev-vdW-DF2, all of them were too strong. RPBE's error is mostly that of NH₃ and two alkanes, which it binds too weakly or not at all. In rev-vdW-DF2, 7 differences between them of over 0.2 eV (0.61 on average) were 25% off, and 100% had the right sign. So rev-vdW-DF2 missed our pass mark (0.2 eV and 25%, with differences under 50% off and 85% right in sign). Trends between faces are barely tested. No measured case had a halogen, a precursor or a large ligand, or was on Mo or a compound.", "A random 75 early fragments were searched again, about three times as hard and from another seed. In rev-vdW-DF2 that found a state over 0.1 eV lower (3% of a mean formation energy) in 6 of them, by at most 0.8 eV. The larger ones among them had had about 50 to 65 starts on PET-MAD, where later ones have 112."], "first_starts_that_became_something_else_on_PET-MAD": {"CH3CHC* + H*": 3, "CH3CCH* + H*": 1}, "formation_energy_eV": {"reaction": "3 CH4(g) → CH3CHCH* + 3.5 H2(g)", "rev-vdW-DF2": 1.5, "r²SCAN+rVV10": 1.53, "optB88-vdW": 1.58, "RPBE": 2.67, "range": "1.17 eV, 64% of their mean size (0.08 eV without RPBE)", "signs": "agree"}, "in_rev-vdW-DF2": {"bonded": "C to 2 Ir (×2); H to 1 Ir", "bonds_to_the_slab_Å": {"C1–Ir(s)": [2.03, 2.15], "C3–Ir(s)": [2.19, 2.45], "H4–Ir(s)": [1.92]}, "own_bonds_Å": {"C1–H2": 1.1, "C1–C3": 1.44, "C3–H4": 1.18, "C3–C5": 1.51, "C5–H6": 1.1, "C5–H7": 1.1, "C5–H8": 1.1}, "bader_charge_e": -0.21, "bader_charges_e": {"C1": -0.24, "H2": 0.07, "C3": -0.17, "H4": 0.01, "C5": 0.04, "H6": 0.03, "H7": 0.02, "H8": 0.02}, "work_function_eV": {"clean": 5.81, "with_it": 5.21}, "d_band_centre_of_the_bonded_atoms_when_clean_eV": -2.02, "largest_move_of_a_slab_atom_Å": 0.14, "wavenumbers_cm-1": "83 137 156 245 290 355 393 624 788 853 952 987 1015 1103 1179 1295 1352 1416 1427 2078 2928 2995 2997 3020", "poses_and_their_eV_above_it_on_the_structures_mesh": [["C to 2 Ir (×2); H to 1 Ir", 0.0], ["C to 2 Ir; C to 1 Ir", 0.19]], "structure_Å": "C1 0.00 0.00 1.63; H2 0.07 0.78 2.41; C3 -0.99 -1.02 1.85; H4 -0.55 -2.10 1.66; C5 -1.91 -1.01 3.05; H6 -2.83 -1.57 2.85; H7 -1.40 -1.47 3.92; H8 -2.18 0.02 3.31; Ir(s) 1.31 0.11 0.10; Ir(s) -1.50 0.20 0.11; Ir(s) -1.45 -2.63 0.06"}, "doubts": ["Some of these results are doubtful; see the notes after them."], "notes_on_the_results": {"doubts": ["In DFT 2 of its 4 starts didn't stay whole, and the lowest of those became CH3CCH* + H*, so this minimum may be a high and short-lived one, whose energy is no guide to how strongly the face binds it."]}, "run_times": ["a search for a fragment's poses with the learned potential PET-MAD (88 atoms): 588 s on 16 vCPUs (AMD EPYC).", "relaxations with a learned potential, and not DFT (88 atoms): 22 s on one shared H100.", "rev-vdW-DF2 relaxation of a slab, 5 runs (80 to 88 atoms): 58 to 443 s each on 16 vCPUs (AMD EPYC, Intel Xeon).", "rev-vdW-DF2 single point on a slab, with a search for lower electronic states, 3 runs (80 to 88 atoms): 29 to 641 s each on 16 vCPUs (AMD EPYC).", "r²SCAN+rVV10 single point on a slab, with a search for lower electronic states, 2 runs (80 to 88 atoms): 193 to 233 s each on 16 vCPUs (AMD EPYC).", "optB88-vdW single point on a slab, with a search for lower electronic states, 2 runs (80 to 88 atoms): 49 to 116 s each on 16 vCPUs (AMD EPYC).", "RPBE single point on a slab, with a search for lower electronic states, 2 runs (80 to 88 atoms): 56 to 106 s each on 16 vCPUs (AMD EPYC, Intel Xeon).", "rev-vdW-DF2 force constants of an adsorbate by finite differences in the DFT code, 2 runs (88 atoms): 781 to 1,621 s each on 16 vCPUs (Intel Xeon)."]}